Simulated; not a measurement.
{"material": "HfO2 with La on 6.25% of the cation sites and Ta on 6.25% of the cation sites, as a (001) film at 0% biaxial strain", "series": ["Fluorite oxides with 2 La on cation sites and 2 Ta on cation sites, in a cell of 32 formula units, as a (001) film at 0% strain: the host changes", "HfO2 with 2 X on cation sites and 2 Ta on cation sites, in a cell of 32 formula units, as a (001) film at 0% strain: the element X changes", "HfO2 with 2 La on cation sites and 2 Ta on cation sites, in a cell of 32 formula units, as a (001) film: the strain changes"], "method": "Plane-wave PAW DFT in our DFT code, with static nuclei, in a neutral periodic cell of 32 formula units, Hf28La2Ta2O64. Structures were searched with the learned potential PET-MAD, which also proposed the steps, and relaxed on r²SCAN+rVV10's forces at the k-point (¼, ¼, ¼). Values in r²SCAN, PBEsol and LDA are each relaxed again in that functional, on its own lattice, and HSE06's are single points on the r²SCAN+rVV10 structures. Energies, gaps and charges are taken on four k-points that include Γ, after a search for lower electronic states, which also tries spin in the main method, and in the others if the gap is narrow. A gap is between the last filled and the first empty level there, a defect's included. The smooth cutoff is centred at 570 eV, or 510 eV in HSE06. The film is a bulk cell with no surfaces, whose plane is held at this strain from the same composition's stress-free polar phase (positive is tensile). It can stretch and shear out of that plane. The polar phase's long axis is a, its polar and spacer layers alternate along b, and its polar axis is c. Space groups are those of the pure oxides. Each phase was tested for a plateau by relaxing its atoms further, towards 0.001 eV/Å, and then its cell if they moved, and any fall of over 0.5 meV per formula unit was kept. The cations are in one fixed quasi-random arrangement. Coordinations are Hoppe's effective ones, with their weighted bond lengths. The search for the tetragonal phase leans against forms in which Hf and Zr lose their eighth bond, and of two searches for a sevenfold phase, one that keeps it whole is preferred to one that half collapses. Each rival phase is clamped to the same plane, in the lowest of the orientations that fit it best. The polar phase has the film's named orientation, and is listed again in its own lowest one, which is the fair match for its rivals. Lattices are in the first one's axes. The orientations that are tried follow the pure phase's shape and symmetry, so with dopants or vacancies an untried one can lie lower. The other methods keep the main one's orientations, which needn't be their lowest, as the functionals differ in how far they favour a denser one. A phase that wasn't found may last in an orientation that fits less well. Two cells' levels are lined up by the mean electrostatic potential at their O atoms. There is no vibrational, surface or interface energy.", "known_errors": ["The checks against measurements give mean differences, for r²SCAN+rVV10 unless another method is named. Our marks were set beforehand. A value's is in brackets, and changes between compositions or stresses have to be within 50% of their size, with 80% going the right way.", "The polar phase's lattice constants, against measured ones of HfO2 with Ce, Y or Zr and of ZrO2: 0.6% off on 16 values (mark 1%). This met our marks.", "The HSE06 gap, against a film of Hf0.5Zr0.5O2: 6% too high on 1 value (mark 10%). This met our marks.", "The tetragonal phase's energy over the monoclinic's at 0 K, against the heats of that change in hot HfO2 and ZrO2: 28% too high on 2 values (mark 30%); the change is 98% off. This missed our marks.", "Whether the dopants with which one lab found a high remanent polarisation (Y, La, Sr, Ba, Nd, Sm and Er) favour polar over monoclinic HfO2, at 6.25%, more than those with a low one (Al, Ga, In, Mg, Co and Ni): 42 of 42 pairs go the right way. This met our marks. The order within either group wasn't tested.", "Which way HfO2's phases move with more Y, Sr, Ba, Mg or Ce, against experiment: 5 of 6 go the right way. This met our marks. The wrong one is Mg's.", "Other dopants weren't checked, nor the effects of vacancies or strain.", "VASP's r²SCAN+rVV10 differs by 6% on 23 energies (of 36 meV per formula unit on average).", "In undoped crystals, on 33 energies (of 47 meV per formula unit on average), the differences from the RPA are 6% for r²SCAN+rVV10, 33% for r²SCAN, 13% for PBEsol, 35% for LDA and 50% for HSE06.", "A doped cell's stress-free phases are searched twice, the second time harder. So a lower form may remain.", "Another quasi-random arrangement of the dopants changed 84 energies between phases by 24% on average, and 28 meV per formula unit at most."], "doubts": ["Some of these results are doubtful; see the notes after them."], "energy_over_the_polar_phase_meV_per_formula_unit": {"monoclinic (P2₁/c)": {"r²SCAN+rVV10": -18.6, "r²SCAN": -32.8, "PBEsol": -34.6, "LDA": -23.4, "HSE06": -38.4, "methods_agree_on_the_sign": "yes"}, "antipolar orthorhombic (Pbca)": {"r²SCAN+rVV10": -17.1, "r²SCAN": -12.2, "PBEsol": -13.9, "LDA": -16.6, "HSE06": -9.1, "methods_agree_on_the_sign": "yes"}, "tetragonal (P4₂/nmc)": {"r²SCAN+rVV10": 43.3, "r²SCAN": 38.8, "PBEsol": 37.8, "LDA": 39.5, "HSE06": 36.5, "methods_agree_on_the_sign": "yes"}, "best-oriented polar": {"r²SCAN+rVV10": 0.0, "r²SCAN": 0.0, "PBEsol": 0.0, "LDA": 0.0, "HSE06": 0.0, "methods_agree_on_the_sign": "too close to tell"}}, "lowest_of_these": {"r²SCAN+rVV10": "monoclinic or antipolar (within 2 meV)", "r²SCAN": "monoclinic", "PBEsol": "monoclinic", "LDA": "monoclinic", "HSE06": "monoclinic"}, "changes": {"from": "HfO2 with La on 6.25% of the cation sites and Ta on 6.25% of the cation sites, stress-free", "the monoclinic (P2₁/c) phase's energy over that of the polar phase in the film's named orientation, in meV per formula unit": {"r²SCAN+rVV10": 5.1, "r²SCAN": 8.2, "PBEsol": 6.1, "LDA": 4.9, "HSE06": 10.9, "methods_agree_on_the_sign": "yes"}, "the antipolar orthorhombic (Pbca) phase's energy over that of the polar phase in the film's named orientation, in meV per formula unit": {"r²SCAN+rVV10": 1.9, "r²SCAN": 2.6, "PBEsol": 1.9, "LDA": 1.5, "HSE06": 3.1, "methods_agree_on_the_sign": "too close to tell"}, "the tetragonal (P4₂/nmc) phase's energy over that of the polar phase in the film's named orientation, in meV per formula unit": {"r²SCAN+rVV10": 0.4, "r²SCAN": -2.6, "PBEsol": 0.1, "LDA": 5.1, "HSE06": -1.8, "methods_agree_on_the_sign": "no", "note": "In the other case the tetragonal cell has lost many of its eighth bonds."}, "the polar phase's gap, in eV": {"r²SCAN+rVV10": 0.0, "r²SCAN": 0.01, "PBEsol": 0.0, "LDA": 0.01, "HSE06": 0.0, "methods_agree_on_the_sign": "too close to tell"}, "the polar phase's last filled and first empty levels, in eV": {"HSE06": [0.0, 0.0]}}, "phases": {"polar orthorhombic (Pca2₁)": {"search": "PET-MAD relaxed 17 starts, of which 17 kept this phase, and r²SCAN+rVV10 refined 1.", "r²SCAN+rVV10": {"a_b_c_A": [5.255, 5.058, 5.08], "angles_deg": [89.5, 89.7, 90.0], "volume_per_cation_site_A3": 33.76, "by_element": {"La": {"coordination": 6.8, "bond_A": 2.368, "bader_charge_e": 2.15}, "Hf": {"coordination": 6.7, "bond_A": 2.134, "bader_charge_e": 2.73}, "Ta": {"coordination": 6.5, "bond_A": 2.045, "bader_charge_e": 3.03}, "O": {"coordination": 3.3, "bond_A": 2.131, "bader_charge_e": -1.36}}, "mean_anion_shifts_from_fluorite_A": {"tetragonal_along_a": 0.349, "polar_along_c": 0.279, "antipolar_along_c": 0.277}, "mean_stress_in_the_plane_GPa": 0.1, "rms_shift_from_the_pure_phase_A": 0.11}, "r²SCAN": {"a_b_c_A": [5.274, 5.07, 5.096], "angles_deg": [89.5, 89.7, 90.0]}, "PBEsol": {"a_b_c_A": [5.251, 5.057, 5.078], "angles_deg": [89.5, 89.7, 90.0]}, "LDA": {"a_b_c_A": [5.203, 5.017, 5.034], "angles_deg": [89.5, 89.7, 90.0]}, "gap_eV": {"r²SCAN+rVV10": 4.16, "r²SCAN": 4.18, "PBEsol": 3.67, "LDA": 3.66, "HSE06": 5.31}}, "monoclinic (P2₁/c)": {"search": "PET-MAD relaxed 20 starts, of which 20 kept this phase, and r²SCAN+rVV10 refined 4.", "r²SCAN+rVV10": {"a_b_c_A": [5.255, 5.058, 5.265], "angles_deg": [98.3, 89.9, 90.0], "volume_per_cation_site_A3": 34.62, "by_element": {"La": {"coordination": 6.6, "bond_A": 2.346, "bader_charge_e": 2.13}, "Hf": {"coordination": 6.7, "bond_A": 2.127, "bader_charge_e": 2.72}, "Ta": {"coordination": 6.5, "bond_A": 2.043, "bader_charge_e": 3.03}, "O": {"coordination": 3.3, "bond_A": 2.127, "bader_charge_e": -1.35}}, "mean_stress_in_the_plane_GPa": -0.8}, "r²SCAN": {"a_b_c_A": [5.274, 5.07, 5.304], "angles_deg": [98.5, 89.9, 90.0]}, "PBEsol": {"a_b_c_A": [5.251, 5.057, 5.284], "angles_deg": [98.7, 89.9, 90.0]}, "LDA": {"a_b_c_A": [5.203, 5.017, 5.227], "angles_deg": [98.7, 89.9, 90.0]}, "gap_eV": {"r²SCAN+rVV10": 4.12, "r²SCAN": 4.11, "PBEsol": 3.59, "LDA": 3.57, "HSE06": 5.25}, "last_filled_and_first_empty_levels'_shifts_from_the_polar_phase_eV": {"HSE06": [-0.01, -0.07]}}, "antipolar orthorhombic (Pbca)": {"search": "PET-MAD relaxed 18 starts, of which 18 kept this phase, and r²SCAN+rVV10 refined 2.", "r²SCAN+rVV10": {"a_b_c_A": [5.255, 5.058, 5.033], "volume_per_cation_site_A3": 33.45, "by_element": {"La": {"coordination": 6.9, "bond_A": 2.369, "bader_charge_e": 2.15}, "Hf": {"coordination": 6.8, "bond_A": 2.136, "bader_charge_e": 2.73}, "Ta": {"coordination": 6.8, "bond_A": 2.053, "bader_charge_e": 3.04}, "O": {"coordination": 3.3, "bond_A": 2.133, "bader_charge_e": -1.36}}, "mean_stress_in_the_plane_GPa": -0.3}, "r²SCAN": {"a_b_c_A": [5.274, 5.07, 5.046]}, "PBEsol": {"a_b_c_A": [5.251, 5.057, 5.032]}, "LDA": {"a_b_c_A": [5.203, 5.017, 4.991]}, "gap_eV": {"r²SCAN+rVV10": 4.09, "r²SCAN": 4.09, "PBEsol": 3.6, "LDA": 3.58, "HSE06": 5.24}, "last_filled_and_first_empty_levels'_shifts_from_the_polar_phase_eV": {"HSE06": [-0.02, -0.09]}}, "tetragonal (P4₂/nmc)": {"search": "PET-MAD relaxed 26 starts, of which 25 kept this phase, and r²SCAN+rVV10 refined 1.", "r²SCAN+rVV10": {"a_b_c_A": [5.255, 5.058, 5.106], "angles_deg": [92.2, 91.4, 90.0], "volume_per_cation_site_A3": 33.9, "by_element": {"La": {"coordination": 7.5, "bond_A": 2.408, "bader_charge_e": 2.15}, "Hf": {"coordination": 6.4, "bond_A": 2.125, "bader_charge_e": 2.73}, "Ta": {"coordination": 5.7, "bond_A": 1.989, "bader_charge_e": 3.02}, "O": {"coordination": 3.1, "bond_A": 2.122, "bader_charge_e": -1.36}}, "mean_stress_in_the_plane_GPa": -1.6, "rms_shift_from_the_pure_phase_A": 0.28, "share_of_Hf_and_Zr_with_eight_bonds_of_those_that_vacancies_allow": 0.43}, "r²SCAN": {"a_b_c_A": [5.274, 5.07, 5.121], "angles_deg": [92.2, 91.6, 90.0]}, "PBEsol": {"a_b_c_A": [5.251, 5.057, 5.106], "angles_deg": [92.2, 91.6, 90.0]}, "LDA": {"a_b_c_A": [5.203, 5.017, 5.058], "angles_deg": [92.2, 91.4, 90.0]}, "gap_eV": {"r²SCAN+rVV10": 4.42, "r²SCAN": 4.46, "PBEsol": 3.92, "LDA": 3.87, "HSE06": 5.59}, "last_filled_and_first_empty_levels'_shifts_from_the_polar_phase_eV": {"HSE06": [-0.01, 0.26]}}, "non-polar orthorhombic (Pbcn)": {"search": "PET-MAD relaxed 17 starts, of which 17 kept this phase, and r²SCAN+rVV10 refined 1.", "not_found": "In r²SCAN+rVV10 it relaxed to a structure nearer to the monoclinic phase. It ended 0.16 Å rms from the pure monoclinic phase, with 0 atoms over 0.7 Å from its sites, and 21% of the way to the tetragonal phase. That end lies at +6.3 meV per formula unit from the polar phase."}, "best-oriented polar": {"search": "PET-MAD relaxed 18 starts, of which 18 kept this phase, and r²SCAN+rVV10 refined 2.", "r²SCAN+rVV10": {"a_b_c_A": [5.255, 5.058, 5.08], "angles_deg": [89.5, 89.7, 90.0], "volume_per_cation_site_A3": 33.76, "by_element": {"La": {"coordination": 6.8, "bond_A": 2.368, "bader_charge_e": 2.15}, "Hf": {"coordination": 6.7, "bond_A": 2.134, "bader_charge_e": 2.73}, "Ta": {"coordination": 6.5, "bond_A": 2.045, "bader_charge_e": 3.03}, "O": {"coordination": 3.3, "bond_A": 2.131, "bader_charge_e": -1.36}}, "mean_stress_in_the_plane_GPa": 0.0}, "r²SCAN": {"a_b_c_A": [5.274, 5.07, 5.096], "angles_deg": [89.5, 89.7, 90.0]}, "PBEsol": {"a_b_c_A": [5.251, 5.057, 5.078], "angles_deg": [89.5, 89.7, 90.0]}, "LDA": {"a_b_c_A": [5.203, 5.017, 5.034], "angles_deg": [89.5, 89.7, 90.0]}, "gap_eV": {"r²SCAN+rVV10": 4.16, "r²SCAN": 4.18, "PBEsol": 3.67, "LDA": 3.66, "HSE06": 5.31}, "last_filled_and_first_empty_levels'_shifts_from_the_polar_phase_eV": {"HSE06": [0.0, 0.0]}}}, "r²SCAN+rVV10_structure_of_the_polar_phase": {"cell_A": [[10.51, 0.0, 0.0], [0.0, 10.116, 0.0], [0.053, 0.093, 10.16]], "fractional_positions": {"La": "0.0064 0.0010 0.0030; 0.5071 0.4989 0.5011", "Hf": "0.0168 0.0082 0.5011; 0.9856 0.2454 0.2530; 0.9855 0.2432 0.7494; 0.0150 0.5096 0.9994; 0.0168 0.5083 0.4998; 0.9823 0.7403 0.2547; 0.9819 0.7384 0.7445; 0.2363 0.0094 0.2499; 0.2348 0.0111 0.7494; 0.2641 0.2411 0.9970; 0.2657 0.2360 0.4964; 0.2338 0.5096 0.7525; 0.2709 0.7414 0.9986; 0.2649 0.7472 0.5031; 0.5179 0.0091 0.0004; 0.5158 0.0085 0.4974; 0.4861 0.2383 0.2461; 0.4830 0.2382 0.7528; 0.5161 0.5071 0.0006; 0.4859 0.7436 0.2494; 0.7351 0.0117 0.2508; 0.7357 0.0102 0.7505; 0.7664 0.2481 0.0033; 0.7707 0.2398 0.5014; 0.7354 0.5118 0.2490; 0.7351 0.5080 0.7511; 0.7655 0.7391 0.9974; 0.7649 0.7425 0.4992", "Ta": "0.2331 0.5105 0.2473; 0.4855 0.7445 0.7502", "O": "0.1389 0.1555 0.1339; 0.1193 0.1444 0.3767; 0.1323 0.1438 0.6237; 0.1291 0.1573 0.8679; 0.0705 0.4194 0.1872; 0.1911 0.4137 0.4208; 0.0714 0.4105 0.6784; 0.1857 0.4148 0.9326; 0.1412 0.6424 0.1272; 0.1143 0.6423 0.3742; 0.1347 0.6430 0.6232; 0.1162 0.6438 0.8743; 0.0779 0.9030 0.2037; 0.1874 0.9135 0.4383; 0.0694 0.9079 0.6810; 0.1975 0.9032 0.9209; 0.3834 0.1123 0.1227; 0.3690 0.0909 0.3740; 0.3830 0.1074 0.6237; 0.3689 0.1032 0.8754; 0.3144 0.3545 0.1815; 0.4284 0.3143 0.4190; 0.3238 0.3498 0.6686; 0.4316 0.3398 0.9314; 0.3831 0.6027 0.1279; 0.3494 0.6170 0.3647; 0.3799 0.6234 0.6399; 0.3706 0.6078 0.8766; 0.3256 0.8466 0.1698; 0.4379 0.8352 0.4322; 0.3258 0.8457 0.6822; 0.4439 0.8361 0.9223; 0.6328 0.1447 0.1229; 0.6174 0.1425 0.3720; 0.6339 0.1409 0.6240; 0.6129 0.1445 0.8759; 0.5669 0.4095 0.1816; 0.6972 0.4012 0.4193; 0.5756 0.4035 0.7035; 0.6858 0.4167 0.9382; 0.6311 0.6443 0.1221; 0.6273 0.6565 0.3681; 0.6329 0.6563 0.6357; 0.6130 0.6486 0.8734; 0.5703 0.9112 0.1804; 0.6848 0.9138 0.4334; 0.5639 0.9051 0.6855; 0.6874 0.9135 0.9317; 0.8731 0.1213 0.1374; 0.8698 0.1055 0.3787; 0.8870 0.1051 0.6270; 0.8546 0.1219 0.8680; 0.8258 0.3528 0.1756; 0.9428 0.3371 0.4333; 0.8214 0.3436 0.6762; 0.9397 0.3395 0.9321; 0.8855 0.6121 0.1235; 0.8684 0.6038 0.3751; 0.8820 0.6054 0.6219; 0.8660 0.5942 0.8744; 0.8244 0.8493 0.1704; 0.9329 0.8387 0.4313; 0.8170 0.8438 0.6762; 0.9255 0.8197 0.9151"}}, "notes_on_the_results": {"doubts": ["The cell that is listed as tetragonal is so only on average. It has distorted with the cell's own period, and only 43% of the Hf and Zr that could have eight bonds keep them. An undistorted tetragonal phase would lie higher."]}, "run_times": ["one phase's search with PET-MAD, and its r²SCAN+rVV10 relaxations in our DFT code, 10 runs (96 atoms): 194 to 869 s each on 8 vCPUs (AMD EPYC).", "tighter r²SCAN+rVV10 relaxations of the phases in our DFT code, 6 runs (96 atoms): 82 to 139 s each on 8 vCPUs (AMD EPYC 9755, Intel Xeon).", "one phase's r²SCAN+rVV10 relaxations in our DFT code as a clamped film, with starts and steps from PET-MAD, 6 runs (96 atoms): 205 to 432 s each on 8 vCPUs (AMD EPYC 9755, Intel Xeon).", "r²SCAN+rVV10 single points in our DFT code, with a search for lower electronic states and Bader charges (96 atoms): 2,519 s on 8 vCPUs (AMD EPYC 9755).", "the phases, bands and saddle relaxed again in r²SCAN, in our DFT code, with steps from PET-MAD (96 atoms): 6,010 s on 8 vCPUs (AMD EPYC 9755).", "tighter r²SCAN relaxations of the phases in our DFT code (96 atoms): 385 s on 8 vCPUs (AMD EPYC 9755).", "r²SCAN single points in our DFT code, with a search for lower electronic states (96 atoms): 1,273 s on 8 vCPUs (AMD EPYC 9755).", "the phases, bands and saddle relaxed again in PBEsol, in our DFT code, with steps from PET-MAD (96 atoms): 2,511 s on 8 vCPUs (AMD EPYC 9755).", "tighter PBEsol relaxations of the phases in our DFT code (96 atoms): 247 s on 8 vCPUs (AMD EPYC 9755).", "PBEsol single points in our DFT code, with a search for lower electronic states (96 atoms): 258 s on 8 vCPUs (AMD EPYC 9755).", "the phases, bands and saddle relaxed again in LDA, in our DFT code, with steps from PET-MAD (96 atoms): 2,566 s on 8 vCPUs (AMD EPYC 9755).", "tighter LDA relaxations of the phases in our DFT code (96 atoms): 357 s on 8 vCPUs (AMD EPYC 9755).", "LDA single points in our DFT code, with a search for lower electronic states (96 atoms): 230 s on 8 vCPUs (AMD EPYC 9755).", "HSE06 single points in our DFT code, with a search for lower electronic states (96 atoms): 85 s on one H100."]}